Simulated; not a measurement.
{"property": "binding energies and charge levels of a defect pair", "host": "rock-salt MgO", "formula": "MgO", "space_group": "Fm-3m", "defect": "Ga on a site of Mg next to Ti on a site of Mg", "symbol": "Ga_Mg–Ti_Mg", "method": "The defects' values and the gaps are calculated by DFT, and not measured. The main ones are the hybrid HSE06's, with PBE0's and r²SCAN's beside them where those were obtained. The program is the DFT code, a plane-wave PAW code, at 420 eV, with one mean-value k-point in each supercell. In every functional the cell is held at r²SCAN's lattice, and the host's sites and the distances between them are r²SCAN's. At each charge r²SCAN relaxed many starts in the small cell (sites, bonds made or broken, spins and random moves), and the best of those in the main cell. HSE06 then relaxed the best few at the charges that might be stable, with further starts where a carrier might settle on one atom. PBE0, whose gap is wider, relaxed HSE06's lowest states again. Charged cells have Kumagai and Oba's correction (Phys. Rev. B 89, 195205), by our own code, with the static permittivity. Band edges are the perfect crystal's in the same functional, a hybrid's from a coarse mesh plus r²SCAN's change to a fine one, and they aren't shifted to the measured gap. As a check of the size, r²SCAN's lowest structures were relaxed again in the large cell. There is no spin–orbit coupling, dispersion term or vibrational energy. Each run's spin is collinear and fixed. Open shells with no net spin were tried only on dangling bonds in a covalent crystal, or where some moments had turned over by themselves. Holes on separate anions were mostly tried only with parallel spins, so their net spin is undecided.", "known_error": "Against 60 measured levels of pairs, most of them in Si and none a deep one in an oxide, this method's HSE06 missed by 0.09 eV on average and by at most 0.42, so close levels or spins may be in the wrong order, and 14 of the 60 came out metastable or at or beyond a band's edge. Against 18 measured binding energies HSE06 missed by 0.21 eV on average and by at most 0.74, nearly always binding too strongly. Other functionals' values weren't checked against measurements. Levels in wide-gap oxides and nitrides are probably less sure, since they move with the share of exact exchange. The large cell moved about 95% of r²SCAN's levels and bindings by 0.09 eV or less, though it tends to move a layered host's further. Searching 61 defects again, with three times the random moves, found a lower state in HSE06 for 5 of them, by 0.2 to 0.5 eV, and at 7 of 183 stable charges.", "definitions": "The two parts are nearest neighbours of their kinds of site, and an interstitial lies beside its partner or on an atom beside it. A binding energy is the separate parts' energy less the pair's, so it's positive where they attract. At a fixed charge the parts share it in the cheapest way that their counted states allow, which may leave a hole (h⁺) or an electron (e⁻) to the crystal. At a given Fermi level each has its own stable charge, and electrons come and go at that level. A neutral defect is the lowest of its neutral state and its charged ones with their carriers given to the crystal, at the band's edge or self-trapped. Each charge has the lowest sites, shape and spin that were found for it, so a level may join states on unlike sites. Levels are thermodynamic. Stable charges, structures and unlabelled values are HSE06's. A level at or just beyond an edge is of a localised state, and may lie inside the real gap, above all where HSE06's is too narrow. Another functional's values are for the same charges, from its own valence band, and may lie outside its own gap. They're left out where no such state was obtained in it, or its lowest isn't counted. A state isn't counted if a carrier has over 30% of its weight spread on the far half of the atoms, so shallow, hydrogen-like levels are missing, and such a donor or acceptor shows as charged across the gap. Nor is one in which the host breaks down at an extreme charge, by joining its anions with more holes than the parts bring or by further atoms leaving their sites, though most that have a milder charge's shape do count, as do most pairs with v_O at +2. Such states weren't searched in full. A state's energy is its cell's less the perfect cell's, with its electrons exchanged at the valence band's top and no reservoir for its atoms. Its nearest atoms are in Å from its middle. An atom's moment is the spin in its share of the cell, which can be a neighbour's dangling bond's. A small v is a vacancy.", "notes_with_values_in_HSE06_unless_they_name_another_method": [], "band_gap_eV": {"HSE06": 6.54, "PBE0": 7.28, "r2SCAN": 5.68}, "binding_energies": {"at_fixed_charge": [{"reaction": "Ga_Mg(+1) + Ti_Mg(+2) → Ga_Mg–Ti_Mg(+3)", "binding_eV": {"HSE06": -0.87, "PBE0": -0.87, "r2SCAN": -0.88, "r2SCAN_in_the_large_cell": -0.85}}, {"reaction": "Ga_Mg(+1) + Ti_Mg(+1) → Ga_Mg–Ti_Mg(+2)", "binding_eV": {"HSE06": -0.41, "PBE0": -0.41, "r2SCAN": -0.41, "r2SCAN_in_the_large_cell": -0.41}}, {"reaction": "Ga_Mg(+1) + Ti_Mg(0) → Ga_Mg–Ti_Mg(+1)", "binding_eV": {"HSE06": -0.01, "PBE0": -0.01, "r2SCAN": 0.0, "r2SCAN_in_the_large_cell": 0.0}}, {"reaction": "Ga_Mg(-1) + Ti_Mg(0) → Ga_Mg–Ti_Mg(-1)", "binding_eV": {"HSE06": 0.23, "PBE0": 0.23, "r2SCAN": 0.31, "r2SCAN_in_the_large_cell": 0.31}}], "by_fermi_level_in_HSE06": [{"fermi_level": "the valence band's top", "reaction": "Ga_Mg(+1) + Ti_Mg(+2) → Ga_Mg–Ti_Mg(+3)", "binding_eV": {"HSE06": -0.87}}, {"fermi_level": "mid-gap", "reaction": "Ga_Mg(+1) + Ti_Mg(+1) → Ga_Mg–Ti_Mg(+2)", "binding_eV": {"HSE06": -0.41}}, {"fermi_level": "the conduction band's bottom", "reaction": "Ga_Mg(-1) + Ti_Mg(0) → Ga_Mg–Ti_Mg(-1)", "binding_eV": {"HSE06": 0.23}}], "between_neutral_defects_in_HSE06": {"binding_eV": {"HSE06": 0.33}, "with_their_carriers_in_the_crystal": []}, "further_apart_in_r2SCAN": {"charge": 3, "about": "Some pairings beyond nearest neighbours, on the nearest pair's kinds of site, each relaxed once at its spin, with no search. A negative energy means that it's bound more strongly.", "pairings": [{"sites_apart_Å": 4.21, "energy_above_the_nearest_pair_eV": {"r2SCAN": -0.17}}]}}, "stable_charges_in_HSE06": [3, 2, 1, -1], "charge_transition_levels": [{"transition": "(+3/+2)", "above_valence_band_eV": {"HSE06": 2.62, "PBE0": 2.99, "r2SCAN": 2.13, "r2SCAN_in_the_large_cell": 2.17}, "below_conduction_band_in_HSE06_eV": 3.92}, {"transition": "(+2/+1)", "above_valence_band_eV": {"HSE06": 4.55, "PBE0": 4.93, "r2SCAN": 3.81, "r2SCAN_in_the_large_cell": 3.83}, "below_conduction_band_in_HSE06_eV": 2.0}, {"transition": "(+1/-1)", "above_valence_band_eV": {"HSE06": 5.56, "PBE0": 5.95, "r2SCAN": 4.75, "r2SCAN_in_the_large_cell": 4.74}, "below_conduction_band_in_HSE06_eV": 0.98}], "levels_of_metastable_charges_between": [{"transition": "(+1/0)", "above_valence_band_eV": {"HSE06": 5.58, "PBE0": 5.97, "r2SCAN": 4.61, "r2SCAN_in_the_large_cell": 4.61}, "below_conduction_band_in_HSE06_eV": 0.96}, {"transition": "(0/-1)", "above_valence_band_eV": {"HSE06": 5.55, "PBE0": 5.93, "r2SCAN": 4.89, "r2SCAN_in_the_large_cell": 4.88}, "below_conduction_band_in_HSE06_eV": 0.99}], "parts_alone": {"Ga_Mg": {"stable_charges_in_HSE06": [1, -1], "charge_transition_levels": [{"transition": "(+1/-1)", "above_valence_band_eV": {"HSE06": 5.68, "PBE0": 6.07, "r2SCAN": 4.91, "r2SCAN_in_the_large_cell": 4.9}, "below_conduction_band_in_HSE06_eV": 0.86}], "levels_of_metastable_charges_between": [{"transition": "(+1/0)", "above_valence_band_eV": {"HSE06": 5.91, "PBE0": 6.3, "r2SCAN": 5.1, "r2SCAN_in_the_large_cell": 5.1}, "below_conduction_band_in_HSE06_eV": 0.63}, {"transition": "(0/-1)", "above_valence_band_eV": {"HSE06": 5.45, "PBE0": 5.83, "r2SCAN": 4.72, "r2SCAN_in_the_large_cell": 4.69}, "below_conduction_band_in_HSE06_eV": 1.09}]}, "Ti_Mg": {"stable_charges_in_HSE06": [2, 1, 0], "charge_transition_levels": [{"transition": "(+2/+1)", "above_valence_band_eV": {"HSE06": 3.08, "PBE0": 3.45, "r2SCAN": 2.6, "r2SCAN_in_the_large_cell": 2.61}, "below_conduction_band_in_HSE06_eV": 3.46}, {"transition": "(+1/0)", "above_valence_band_eV": {"HSE06": 4.95, "PBE0": 5.34, "r2SCAN": 4.23, "r2SCAN_in_the_large_cell": 4.23}, "below_conduction_band_in_HSE06_eV": 1.59}]}}, "states": [{"method": "HSE06", "charge": 3, "stable_for_fermi_levels_eV": [0.0, 2.62], "net_spin_μB": 0, "structure": "One Ti lies on a 6-fold site of Mg, with 6 O at 1.93 to 2.03 Å. One Ga lies on a 6-fold site of Mg, with 6 O at 1.97 to 2.10 Å. Those two atoms are 3.07 Å apart.", "energy_eV": {"HSE06": -2441.055}, "of_which_Kumagai_Oba_correction_eV": 1.907, "nearest_atoms": ["Ti 1.09 0.00 -1.09", "Ga -1.09 0.00 1.09", "O 3.02 0.00 -1.04", "O 1.04 0.00 -3.02", "O 1.05 -1.96 -1.05", "O 1.05 1.97 -1.05", "O -1.02 0.00 3.06", "O -3.06 0.00 1.03", "O -1.03 -1.99 1.03", "O -1.03 2.00 1.03", "O 1.00 0.00 0.94", "O -0.94 0.00 -1.00"]}, {"method": "HSE06", "charge": 2, "stable_for_fermi_levels_eV": [2.62, 4.55], "net_spin_μB": 1, "structure": "One Ga lies on a 6-fold site of Mg, with 6 O at 2.00 to 2.06 Å. One Ti lies on a 6-fold site of Mg, with 6 O at 2.01 to 2.10 Å. Those two atoms are 3.03 Å apart. Its largest moments, in μB, are 0.88 on Ti.", "energy_eV": {"HSE06": -2438.431}, "of_which_Kumagai_Oba_correction_eV": 0.924, "nearest_atoms": ["Ga 0.00 1.07 -1.07", "Ti 0.00 -1.07 1.07", "O 0.00 1.04 -3.07", "O 0.00 3.07 -1.04", "O 2.01 -1.06 1.06", "O -2.01 -1.06 1.06", "O 2.01 1.04 -1.04", "O -2.02 1.04 -1.04", "O 0.00 1.03 0.98", "O 0.00 -0.98 -1.03", "O 0.00 -3.15 1.06", "O 0.00 -1.06 3.15"]}, {"method": "HSE06", "charge": 1, "stable_for_fermi_levels_eV": [4.55, 5.56], "net_spin_μB": 2, "structure": "One Ga lies on a 6-fold site of Mg, with 6 O at 2.02 to 2.03 Å. One Ti lies on a 6-fold site of Mg, with 6 O at 2.14 to 2.18 Å. Those two atoms are 3.02 Å apart. Its largest moments, in μB, are 1.66 on Ti.", "energy_eV": {"HSE06": -2433.885}, "of_which_Kumagai_Oba_correction_eV": 0.284, "nearest_atoms": ["Ga 1.07 1.07 0.00", "Ti -1.07 -1.07 0.00", "O -0.95 1.11 0.00", "O 1.06 3.08 0.00", "O 3.08 1.05 0.00", "O 1.09 -0.96 0.00", "O 1.05 1.04 -2.03", "O 1.05 1.04 2.03", "O -1.05 -1.06 2.14", "O -1.05 -1.06 -2.14", "O -3.21 -1.07 0.00", "O -1.06 -3.24 0.00"]}, {"method": "HSE06", "charge": 0, "stable_for_fermi_levels_eV": null, "net_spin_μB": 1, "structure": "One Ga lies on a 6-fold site of Mg, with 6 O at 2.08 to 2.46 Å and 1 Ti at 2.62 Å. One Ti lies 0.34 Å from a 6-fold site of Mg, with 6 O at 2.05 to 2.35 Å and 1 Ga at 2.62 Å. Those two atoms are 2.62 Å apart. Its largest moments, in μB, are 0.98 on Ti.", "energy_eV": {"HSE06": -2428.307}, "of_which_Kumagai_Oba_correction_eV": 0}, {"method": "HSE06", "charge": -1, "stable_for_fermi_levels_eV": [5.56, 6.54], "net_spin_μB": 2, "structure": "One Ga lies on a 6-fold site of Mg, with 6 O at 2.18 to 2.43 Å and 1 Ti at 2.74 Å. One Ti lies on a 6-fold site of Mg, with 6 O at 2.16 to 2.28 Å and 1 Ga at 2.74 Å. Those two atoms are 2.74 Å apart. Its largest moments, in μB, are 1.67 on Ti.", "energy_eV": {"HSE06": -2422.757}, "of_which_Kumagai_Oba_correction_eV": 0.067, "nearest_atoms": ["Ga 0.97 0.97 0.00", "Ti -0.97 -0.97 0.00", "O -1.46 1.13 0.00", "O 1.13 -1.45 0.00", "O 3.15 0.99 0.00", "O 0.99 3.15 0.00", "O -1.10 -1.11 -2.19", "O -1.11 -1.10 2.19", "O -1.12 -3.24 0.00", "O -3.25 -1.12 0.00", "O 1.03 1.03 2.28", "O 1.03 1.03 -2.29", "Mg -1.12 1.00 -2.08", "Mg 1.00 -1.12 2.08", "Mg -1.12 1.00 2.08", "Mg 1.00 -1.12 -2.08"]}, {"method": "HSE06", "charge": -2, "stable_for_fermi_levels_eV": null, "net_spin_μB": 3, "structure": "One Ga lies on a 6-fold site of Mg, with 6 O at 2.28 to 2.47 Å, 1 Ti at 2.63 Å and 4 Mg at 2.85 Å. One Ti lies on a 6-fold site of Mg, with 6 O at 2.23 to 2.28 Å and 1 Ga at 2.63 Å. Those two atoms are 2.63 Å apart. Its largest moments, in μB, are 2.10 on Ti and 0.18 on Ga.", "energy_eV": {"HSE06": -2415.861}, "of_which_Kumagai_Oba_correction_eV": 0.484}], "search": {"charges_tried": [-3, -2, -1, 0, 1, 2, 3, 4], "r2SCAN_relaxations_in_the_small_cell": 351, "r2SCAN_relaxations_in_the_main_cell": 23, "HSE06_relaxations": 8}, "host_crystal": {"lattice": "relaxed in r²SCAN", "primitive_cell_Å": ["2.1022 -2.1022 0.0000", "-2.1022 0.0000 -2.1022", "2.1022 2.1022 0.0000"], "atoms_Å": ["Mg 0.0000 0.0000 0.0000", "O 2.1022 0.0000 0.0000"], "static_permittivity_in_r2SCAN_xx_yy_zz": [9.8, 9.8, 9.8], "supercells": {"small": {"atoms": 78, "nearest_image_Å": 9.9}, "main": {"atoms": 160, "nearest_image_Å": 12.6, "matrix": [[1, 4, 5], [-1, -2, 3], [3, -2, -1]], "k_point": [0.23, -0.23, -0.25]}, "large": {"atoms": 350, "nearest_image_Å": 16}}}, "run_times": ["search of many r²SCAN relaxations, four at a time, in the small cell, 12 runs (78 atoms): 371 to 1,629 s each on 16 vCPUs (AMD EPYC, Intel Xeon).", "r²SCAN relaxation, in the main cell, 25 runs: 43 to 565 s each on 8 vCPUs (AMD EPYC).", "HSE06 band edges, in the primitive cell (2 atoms): 10 s on 32 vCPUs (AMD EPYC).", "r²SCAN band edges, in the primitive cell, 2 runs (2 atoms): 6 to 21 s each on 32 vCPUs (AMD EPYC).", "HSE06 relaxation, in the main cell, 9 runs: 5 to 20 s each on one H100.", "r²SCAN relaxation, in the large cell, 6 runs: 6 to 10 s each on one H100.", "PBE0 relaxation, in the main cell, 6 runs: 5 to 11 s each on one H100.", "PBE0 band edges, in the primitive cell (2 atoms): 7 s on 32 vCPUs (AMD EPYC)."]}